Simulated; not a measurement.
{"property": "core-level binding energies and their shifts (XPS)", "surface": "bare TiN(100)", "species": "What this step leaves on the surface.", "step": "Dissociative adsorption, on bare TiN(100): CCTBA dissociates at its Co–C bond", "equation": "CCTBA → CO* + C₁₁H₁₀Co₂O₅*", "notation": "A star marks what is bound to the surface.", "molecules": ["CCTBA, dicobalt hexacarbonyl tert-butylacetylene"], "structure_from": "r²SCAN+rVV10 in our DFT code relaxed it, after a search with a learned potential. In that functional the step's energy is -3.11 eV, where a negative one is downhill. That doesn't show that the step occurs, and the product may have lower forms.", "series": ["Core levels after a step on several surfaces: CCTBA dissociates at its Co–C bond, changing the surface"], "slab": "The slab was cut from the bulk crystal, with 4 atomic layers. The lowest 2 are held at the bulk's places. Here its cell has 52 Ti, 52 N, 12 C, 2 Co, 6 O and 10 H in all, on 1.16 nm², which makes 0.86 of the added species per nm².", "definition": "A binding energy is the energy that takes one electron out of that atom's core shell, with the other electrons relaxed and the nuclei held, as in the main line of an X-ray photoelectron spectrum (XPS). It counts from the Fermi level. For a shift from a gas, the clean face's work function is added. A shift is this line less the other, so that a positive one is a higher binding energy. Its initial-state part is the change in the depth of the shell's Kohn–Sham level without a hole, and its final-state part is the rest, which is negative where the hole is better screened. Satellites, multiplets and vibrations are left out.", "method": "Plane-wave PAW DFT in VASP 6.6.1, in r²SCAN, RPBE and PBEsol, all on that one structure, with a cutoff of 450 eV, real-space projectors, Gaussian smearing of 0.15 eV, a Γ-centred 3×3 mesh, and the Coulomb kernel cut off across the vacuum. The PAW files are Ti_sv, N_GW, C, Co, O and H. Each energy is the difference of two self-consistent total energies, with and without the hole (ΔSCF). The hole is spherical and has no spin, and the rest of the core is frozen. The runs have no spin. The electron goes to the Fermi level. Our own classical correction, for a charge and its mirror image with the calculated dipole, takes out the repulsion of the hole's periodic images. Charges are Bader's, from critic2, and count the hole's own. They're only a rough guide to a shift, since a hole makes its atom's basin swell, and the border between two atoms of one element moves easily. So a species' gain of Bader electrons overstates what the hole draws from the slab, most of all where its atom is bonded to the surface. A bond here is a distance within about 0.4 Å of the sum of two covalent radii.", "scale": "The calculation gives only differences, so each functional is made to match one measured line of each element, which no shift depends on: Co 2p3/2 at 778.06 eV from the Fermi level in CoTe₂ (as given by Shelke et al., 2025); O 1s at 539.9 eV in H2O gas (as given by Ozaki et al., 2016); C 1s at 290.84 eV in CH4 gas (as given by Wang and Chong, 2025); Ti 2p3/2 at 453.8 eV from the Fermi level in titanium (as given by the X-Ray Data Booklet); N 1s at 405.52 eV in NH3 gas (as given by Jana and Herbert, 2023).", "known_errors": "Our lab check was on faces of metals, clean and with atoms or small molecules. r²SCAN missed 19 measured shifts of the substrate's own top atoms by 0.07 eV on average, or 20% of their mean size (RPBE by 0.06 eV and PBEsol by 0.06 eV), and by 0.1 at most, and had the right sign in 15 of the 15 of 0.2 eV or more. It missed 34 binding energies by 0.20 eV on average, or 0.05% (RPBE by 0.26 eV and PBEsol by 0.27 eV), and by 0.7 at most. In a change of those from one species or surface to another it missed by 0.29 eV, or 23% of the changes' mean size. That met our own marks. It had no case like this one, with such a species on this sort of substrate, so these values' errors may be larger. A transition metal's own line in a compound is less sure: r²SCAN missed 6 measured shifts of Ti, Cr, Fe and Co between gases by 0.45 eV on average, or 18% (HSE06 by 0.30 eV). The scale of Co and Ti is set in a metallic crystal, and carries over to other materials less well. On such scales r²SCAN's binding energies of gases were off from measurements by -0.1 to +0.1 eV for Sn, -1.2 to -0.3 eV for Ti, -1.1 to -0.3 eV for Cr, +0.3 to +0.4 eV for Fe and +0.2 to +0.9 eV for Co (at most 0.3%), and no other element was tested. A distance between such a line and another element's has that error too, and shifts between like compounds should be surer. On the molecules by which we chose the PAW files, r²SCAN's shifts differed on average from those of all-electron PySCF, whose whole core relaxes, by 0.04 eV for Co (5%; 2 molecules; 0.17 eV in the final-state part alone), 0.03 eV for O (2%; 8 molecules; 0.05 eV in the final-state part alone), 0.05 eV for C (1%; 10 molecules; 0.03 eV in the final-state part alone), 0.09 eV for Ti (3%; 3 molecules; 0.10 eV in the final-state part alone) and 0.04 eV for N (1%; 8 molecules; 0.02 eV in the final-state part alone). In tests on Al, Cu or Ru, a line moved by 0.02 eV on average and 0.07 at most with the holes twice as far apart, at the same coverage (6 holes, in PBEsol); by 0.01 eV on average and 0.02 at most with a finer k-mesh (6 holes, in PBEsol); by 0.04 eV on average and 0.14 at most with a cutoff of 600 eV and exact projectors (6 holes, in r²SCAN). At the top of a tall species the holes' distance moved one by 0.11 eV. No thicker slab of a metal was tested. No shift of a surface species from a free molecule was checked against measurements, and such a one also has the error of the face's vacuum level. The lines are for this coverage, and include the field of the species in the other cells. In three PBEsol tests outside metals, a quarter of the coverage moved a line by 0.14 to 0.37 eV, or 14 to 27% of the species' change to the vacuum level. A line also depends on its structure: bonds 0.02 Å shorter moved one molecule's Hf 4f by 0.22 eV.", "not_calculated": "The lines of 4 further sorts of atom in or beside the species.", "substrate": {"about": "Its own lines are of a hole in a supercell of 128 atoms of the bulk crystal, at the slab's calculated lattice. The scales' crystals have lattices of their own, so even a pure metal's line can differ a little from the one that sets its scale.", "binding_energy_eV": {"Ti 2p3/2": {"r²SCAN": 454.73, "RPBE": 454.75, "PBEsol": 454.76}, "N 1s": {"r²SCAN": 397.22, "RPBE": 397.22, "PBEsol": 397.43}}, "clean_face's_work_function_eV": {"r²SCAN": 2.71, "RPBE": 2.63, "PBEsol": 2.91}, "work_function_with_the_species_in_r²SCAN_eV": 4.05}, "lines": [{"line": "Co 2p3/2", "atom": "Co1", "which_is": "Co in C11H10Co2O5, bonded to 5 C and Co, and to Ti of the surface", "atoms_like_it_with_itself": 1, "bond_lengths_ang": {"C": [1.7, 1.71, 1.89, 2.06, 2.19], "Co": [2.45], "surface Ti": [3.01]}, "height_over_the_clean_face's_outermost_heavy_atom_ang": 3.0, "binding_energy_eV": {"r²SCAN": 780.1, "RPBE": 780.03, "PBEsol": 779.99}, "shifts": [{"from": "free CCTBA's Co bonded to 5 C and Co", "eV": {"r²SCAN": -4.06, "RPBE": -4.08, "PBEsol": -3.96}, "initial-state_part_in_r²SCAN_eV": -2.28, "final-state_part_in_r²SCAN_eV": -1.78}], "in_r²SCAN": {"bader_charge_without_and_with_the_hole_e": [0.45, 0.33], "species'_gain_of_bader_electrons_with_the_hole": 0.66, "correction_for_the_hole's_images_already_included_eV": -0.03}}, {"line": "O 1s", "atom": "O2", "which_is": "O in C11H10Co2O5, bonded to C, and to Ti of the surface", "atoms_like_it_with_itself": 1, "bond_lengths_ang": {"C": [1.21], "surface Ti": [2.08]}, "height_over_the_clean_face's_outermost_heavy_atom_ang": 2.0, "binding_energy_eV": {"r²SCAN": 532.39, "RPBE": 532.22, "PBEsol": 532.35}, "shifts": [{"from": "free CCTBA's O bonded to C", "eV": {"r²SCAN": -4.42, "RPBE": -4.46, "PBEsol": -4.29}, "initial-state_part_in_r²SCAN_eV": -2.33, "final-state_part_in_r²SCAN_eV": -2.09}], "in_r²SCAN": {"bader_charge_without_and_with_the_hole_e": [-1.26, -0.79], "species'_gain_of_bader_electrons_with_the_hole": 0.61, "correction_for_the_hole's_images_already_included_eV": -0.02}}, {"line": "O 1s", "atom": "O3", "which_is": "O in C11H10Co2O5, bonded to C, and to Ti of the surface", "atoms_like_it_with_itself": 3, "bond_lengths_ang": {"C": [1.19], "surface Ti": [2.28]}, "height_over_the_clean_face's_outermost_heavy_atom_ang": 2.2, "binding_energy_eV": {"r²SCAN": 533.0, "RPBE": 532.83, "PBEsol": 532.95}, "shifts": [{"from": "free CCTBA's O bonded to C", "eV": {"r²SCAN": -3.81, "RPBE": -3.86, "PBEsol": -3.69}, "initial-state_part_in_r²SCAN_eV": -1.76, "final-state_part_in_r²SCAN_eV": -2.05}], "in_r²SCAN": {"bader_charge_without_and_with_the_hole_e": [-1.26, -0.78], "species'_gain_of_bader_electrons_with_the_hole": 0.59, "range_of_the_like_atoms'_initial-state_shifts_from_this_one_eV": [-0.12, 0.11], "correction_for_the_hole's_images_already_included_eV": -0.03}}, {"line": "C 1s", "atom": "C4", "which_is": "C in CO, bonded to O, and to Ti of the surface", "atoms_like_it_with_itself": 1, "bond_lengths_ang": {"O": [1.13], "surface Ti": [2.18]}, "height_over_the_clean_face's_outermost_heavy_atom_ang": 2.1, "binding_energy_eV": {"r²SCAN": 285.92, "RPBE": 285.71, "PBEsol": 285.97}, "shifts": [{"from": "free CCTBA's C bonded to O and Co (the mean of 6 such atoms, at 293.23 eV in r²SCAN, which lie from 293.15 to 293.38)", "eV": {"r²SCAN": -4.6, "RPBE": -4.56, "PBEsol": -4.37}, "initial-state_part_in_r²SCAN_eV": -1.22, "final-state_part_in_r²SCAN_eV": -3.38}], "in_r²SCAN": {"bader_charge_without_and_with_the_hole_e": [0.96, 0.27], "species'_gain_of_bader_electrons_with_the_hole": 1.13, "correction_for_the_hole's_images_already_included_eV": 0.0}}, {"line": "Co 2p3/2", "atom": "Co5", "which_is": "Co in C11H10Co2O5, bonded to 5 C and Co", "atoms_like_it_with_itself": 1, "bond_lengths_ang": {"C": [1.72, 1.75, 1.83, 1.94, 1.98], "Co": [2.45]}, "height_over_the_clean_face's_outermost_heavy_atom_ang": 4.0, "doubt": "The hole draws much of an electron from the slab, although it lies over 4 Å above the surface. That state may be weak in a spectrum, whose main line would then lie higher.", "binding_energy_eV": {"r²SCAN": 780.22, "RPBE": 780.15, "PBEsol": 780.1}, "shifts": [{"from": "free CCTBA's Co bonded to 5 C and Co", "eV": {"r²SCAN": -3.95, "RPBE": -3.96, "PBEsol": -3.85}, "initial-state_part_in_r²SCAN_eV": -2.28, "final-state_part_in_r²SCAN_eV": -1.67}], "in_r²SCAN": {"bader_charge_without_and_with_the_hole_e": [0.54, 0.38], "species'_gain_of_bader_electrons_with_the_hole": 0.72, "correction_for_the_hole's_images_already_included_eV": -0.04}}, {"line": "O 1s", "atom": "O6", "which_is": "O in CO, bonded to C", "atoms_like_it_with_itself": 1, "bond_lengths_ang": {"C": [1.13]}, "height_over_the_clean_face's_outermost_heavy_atom_ang": 3.2, "binding_energy_eV": {"r²SCAN": 533.26, "RPBE": 533.12, "PBEsol": 533.21}, "shifts": [{"from": "free CCTBA's O bonded to C", "eV": {"r²SCAN": -3.55, "RPBE": -3.56, "PBEsol": -3.43}, "initial-state_part_in_r²SCAN_eV": -0.66, "final-state_part_in_r²SCAN_eV": -2.89}], "in_r²SCAN": {"bader_charge_without_and_with_the_hole_e": [-1.12, -0.73], "species'_gain_of_bader_electrons_with_the_hole": 1.05, "correction_for_the_hole's_images_already_included_eV": 0.0}}, {"line": "C 1s", "atom": "C7", "which_is": "C in C11H10Co2O5, bonded to O and Co", "atoms_like_it_with_itself": 4, "bond_lengths_ang": {"O": [1.18], "Co": [1.72]}, "height_over_the_clean_face's_outermost_heavy_atom_ang": 3.0, "binding_energy_eV": {"r²SCAN": 286.09, "RPBE": 285.87, "PBEsol": 286.08}, "shifts": [{"from": "free CCTBA's C bonded to O and Co (the mean of 6 such atoms, at 293.23 eV in r²SCAN, which lie from 293.15 to 293.38)", "eV": {"r²SCAN": -4.43, "RPBE": -4.4, "PBEsol": -4.26}, "initial-state_part_in_r²SCAN_eV": -1.73, "final-state_part_in_r²SCAN_eV": -2.7}], "in_r²SCAN": {"bader_charge_without_and_with_the_hole_e": [0.83, 0.18], "species'_gain_of_bader_electrons_with_the_hole": 0.87, "range_of_the_like_atoms'_initial-state_shifts_from_this_one_eV": [-0.26, 0.0], "correction_for_the_hole's_images_already_included_eV": -0.01}}, {"line": "C 1s", "atom": "C8", "which_is": "C in C11H10Co2O5, bonded to O and 2 Co", "atoms_like_it_with_itself": 1, "bond_lengths_ang": {"O": [1.21], "Co": [1.83, 1.89]}, "height_over_the_clean_face's_outermost_heavy_atom_ang": 2.6, "binding_energy_eV": {"r²SCAN": 286.01, "RPBE": 285.85, "PBEsol": 286.07}, "shifts": [{"from": "free CCTBA's C bonded to O and Co (the mean of 6 such atoms, at 293.23 eV in r²SCAN, which lie from 293.15 to 293.38)", "eV": {"r²SCAN": -4.51, "RPBE": -4.42, "PBEsol": -4.27}, "initial-state_part_in_r²SCAN_eV": -1.65, "final-state_part_in_r²SCAN_eV": -2.86}], "in_r²SCAN": {"bader_charge_without_and_with_the_hole_e": [0.7, -0.02], "species'_gain_of_bader_electrons_with_the_hole": 0.86, "correction_for_the_hole's_images_already_included_eV": -0.01}}, {"line": "C 1s", "atom": "C9", "which_is": "C in C11H10Co2O5, bonded to 2 C and 2 Co", "atoms_like_it_with_itself": 1, "bond_lengths_ang": {"C": [1.31, 1.5], "Co": [1.94, 2.19]}, "height_over_the_clean_face's_outermost_heavy_atom_ang": 4.3, "doubt": "The hole draws much of an electron from the slab, although it lies over 4 Å above the surface. That state may be weak in a spectrum, whose main line would then lie higher.", "binding_energy_eV": {"r²SCAN": 284.41, "RPBE": 284.33, "PBEsol": 284.5}, "shifts": [{"from": "free CCTBA's C bonded to 2 C and 2 Co", "eV": {"r²SCAN": -3.21, "RPBE": -3.27, "PBEsol": -3.15}, "initial-state_part_in_r²SCAN_eV": -1.64, "final-state_part_in_r²SCAN_eV": -1.57}], "in_r²SCAN": {"bader_charge_without_and_with_the_hole_e": [-0.4, -1.24], "species'_gain_of_bader_electrons_with_the_hole": 0.75, "correction_for_the_hole's_images_already_included_eV": -0.04}}, {"line": "Ti 2p3/2", "atom": "Ti10", "which_is": "surface Ti bonded to 5 N, and to O of the species", "atoms_like_it_with_itself": 4, "bond_lengths_ang": {"N": [2.08, 2.12, 2.12, 2.13, 2.14], "species O": [2.08]}, "height_over_the_clean_face's_outermost_heavy_atom_ang": -0.1, "binding_energy_eV": {"r²SCAN": 455.01, "RPBE": 454.99, "PBEsol": 454.99}, "shifts": [{"from": "the substrate's own line", "eV": {"r²SCAN": 0.29, "RPBE": 0.24, "PBEsol": 0.23}, "initial-state_part_in_r²SCAN_eV": 0.36, "final-state_part_in_r²SCAN_eV": -0.07}], "in_r²SCAN": {"bader_charge_without_and_with_the_hole_e": [1.92, 1.54], "range_of_the_like_atoms'_initial-state_shifts_from_this_one_eV": [-0.03, 0.03], "correction_for_the_hole's_images_already_included_eV": 0.0}}, {"line": "Ti 2p3/2", "atom": "Ti11", "which_is": "surface Ti bonded to 5 N, and to Co of the species", "atoms_like_it_with_itself": 1, "bond_lengths_ang": {"N": [2.11, 2.11, 2.12, 2.13, 2.13], "species Co": [3.01]}, "height_over_the_clean_face's_outermost_heavy_atom_ang": 0.0, "binding_energy_eV": {"r²SCAN": 455.01, "RPBE": 454.98, "PBEsol": 454.97}, "shifts": [{"from": "the substrate's own line", "eV": {"r²SCAN": 0.29, "RPBE": 0.22, "PBEsol": 0.22}, "initial-state_part_in_r²SCAN_eV": 0.38, "final-state_part_in_r²SCAN_eV": -0.09}], "in_r²SCAN": {"bader_charge_without_and_with_the_hole_e": [1.86, 1.48], "correction_for_the_hole's_images_already_included_eV": 0.0}}, {"line": "Ti 2p3/2", "atom": "Ti12", "which_is": "surface Ti bonded to 5 N, and to C of the species", "atoms_like_it_with_itself": 1, "bond_lengths_ang": {"N": [2.11, 2.11, 2.14, 2.14, 2.14], "species C": [2.18]}, "height_over_the_clean_face's_outermost_heavy_atom_ang": -0.1, "binding_energy_eV": {"r²SCAN": 454.63, "RPBE": 454.65, "PBEsol": 454.65}, "shifts": [{"from": "the substrate's own line", "eV": {"r²SCAN": -0.09, "RPBE": -0.1, "PBEsol": -0.1}, "initial-state_part_in_r²SCAN_eV": -0.11, "final-state_part_in_r²SCAN_eV": 0.02}], "in_r²SCAN": {"bader_charge_without_and_with_the_hole_e": [1.81, 1.45], "correction_for_the_hole's_images_already_included_eV": 0.0}}], "agreement_of_the_functionals": {"shifts_whose_sign_they_agree_on": 11, "shifts_whose_sign_they_disagree_on": 0, "other_shifts_within_0.1_eV_of_zero_in_one_or_more": 1, "their_mean_span": "0.13 eV, or 4% of the shifts' mean size"}, "clean_face's_top_atoms'_binding_energies_in_r²SCAN_eV": ["Ti bonded to 5 N, 0.2 Å deep: 454.80", "Ti bonded to 6 N, 2.2 Å deep: 454.55"], "structure": {"about": "In Å, with z along the outward normal. The atoms with lines are numbered, and the rest of the species and the slab's nearest atoms follow.", "cell_ang": [[10.77, 0.0, 0.0], [0.0, 10.77, 0.0], [0.0, 0.0, 23.0]], "atoms": ["Co1 0.00 0.00 0.00", "O2 2.32 -1.61 -0.97", "O3 1.50 2.30 -0.77", "C4 4.15 0.68 -0.88", "Co5 0.49 -2.17 1.03", "O6 4.29 0.66 0.24", "C7 0.33 -3.57 0.06", "C8 1.33 -1.30 -0.34", "C9 -1.18 -1.25 1.36", "Ti10 2.35 -1.79 -3.05", "Ti11 -0.15 -0.13 -3.01", "Ti12 4.02 0.71 -3.06", "C -3.45 -0.41 1.93", "C -2.63 -1.60 1.44", "C -2.74 -2.75 2.46", "C -3.16 -2.09 0.09", "C -0.22 -0.58 1.96", "C 0.98 1.37 -0.25", "C -1.45 0.64 -0.62", "O -2.40 1.30 -0.91", "O 0.49 -4.39 -0.78", "C 1.89 -2.45 2.05", "O 2.81 -2.66 2.71", "H -4.50 -0.69 2.04", "H -3.40 0.43 1.24", "H -3.09 -0.07 2.90", "H -2.35 -2.45 3.43", "H -3.79 -3.02 2.58", "H -2.18 -3.62 2.12", "H -3.14 -1.28 -0.64", "H -2.54 -2.91 -0.29", "H -4.19 -2.45 0.19", "H 0.03 -0.01 2.84", "N 2.34 -1.78 -5.13", "N -0.14 -0.13 -5.11", "N 4.00 0.70 -5.17", "N 1.92 0.29 -3.06", "N 6.09 1.11 -3.02", "N 2.77 -3.87 -3.02", "N 4.43 -1.40 -3.03", "N 0.26 -2.21 -3.03", "N -2.22 -0.57 -3.08", "N -0.55 1.96 -3.06", "N 3.59 2.80 -3.02", "Ti -2.64 1.52 -3.07", "Ti 1.52 2.37 -3.05", "Ti 0.68 -4.28 -3.06", "Ti 6.49 -0.97 -3.15", "Ti 3.58 2.74 -5.14", "Ti 6.06 1.11 -5.14", "Ti 4.39 -1.35 -5.14", "N -1.40 -4.69 -3.03", "Ti 0.29 -2.19 -5.14", "Ti 2.74 -3.85 -5.15", "Ti 1.93 0.29 -5.13", "Ti -1.80 -2.62 -3.15", "Ti 4.83 -3.45 -3.15"]}, "run_times": ["the ground state of a slab in VASP, in PBEsol and then RPBE and then r²SCAN (134 atoms): 5,877 s on 16 vCPUs (AMD EPYC).", "a core hole of a slab in VASP, in PBEsol and then RPBE and then r²SCAN, 12 runs (134 atoms): 2,700 to 6,912 s each on 16 vCPUs (AMD EPYC, Intel Xeon)."]}